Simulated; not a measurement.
{"formula": "Co(NO3)2·2H2O", "space_group": "P2_1/c", "property": "phonon spectrum", "method": {"name": "harmonic phonons by finite displacements in r²SCAN+U+rVV10", "program": "The DFT code for the forces and phonopy 4.13 for the interpolation, with our own scripts for the force constants and sums", "known_error": "In our tests of r²SCAN on magnetic insulators, mostly with a U, the highest optical frequency at Γ, without any longitudinal shift, was typically 1% from the measured one and at worst 35% (17 crystals), and the entropy, which lacks the spins' part, up to 22% too low (4)."}, "notes": ["The force constants are from frozen waves at 8 distinct wavevectors, on a superlattice that is at least 11 Å across.", "The LO–TO splitting is from Born charges and ε∞ found by perturbation theory with PBEsol+U, on the crystal as relaxed in PBEsol+U, with a U of 3.32 eV on Co, so the longitudinal modes and the highest frequency are less sure than the rest.", "The optical frequencies at Γ are without the shift of the longitudinal modes.", "The sums over the modes are given whether or not the crystal survives to each temperature, and leave out anharmonicity, thermal expansion and the spins' part.", "An instability between the calculated wavevectors could be missed, as could a weak one to a uniform strain.", "The Debye temperature is that of a Debye spectrum with the same mean frequency, and can lie far from the usual one, which rests on the sound waves.", "The dispersion's lines are in the reciprocal axes of the conventional cell, and run from Γ up to the wave that doubles the primitive cell. A point with * is interpolated, which is least sure for the lowest branches, and can make a real mode imaginary. At ζ = 0 the longitudinal modes have their shift for that direction.", "Wavevectors q are in the reciprocal axes of the conventional cell.", "The remaining notes are on the crystal's structure and ground state.", "In our tests on oxides, the gap in r²SCAN with a U missed measured ones by 0.5 eV on average, and was about as often too wide as too narrow.", "r²SCAN+U+rVV10 can choose the wrong magnetic order, or give one to a crystal that really has none."], "caution": "Some of these results are doubtful; see the notes after them.", "structure": {"cell": {"a": 5.59, "b": 8.491, "c": 7.953, "beta": 132.28}, "sites": [["Co", "2a", 0, 0, 0], ["N", "4e", 0.0843, 0.1999, 0.3475], ["H", "4e", 0.3705, -0.0128, 0.7788], ["H", "4e", 0.4648, 0.6112, 0.1677], ["O", "4e", 0.0418, 0.5728, 0.267], ["O", "4e", 0.0493, 0.7387, 0.5894], ["O", "4e", 0.3232, 0.242, 0.8939], ["O", "4e", 0.4909, 0.0119, 0.2552]], "relaxed_in": "r²SCAN+U+rVV10 (U = 2.3 eV on Co)", "starting_structure": "a calculated one from the Materials Project"}, "values": {"has_imaginary_modes": false, "highest_frequency_cm-1": 3687, "optical_frequencies_at_gamma_cm-1": [86, 94, 98, 111, 112, 113, 125, 127, 144, 145, 148, 152, 162, 168, 173, 174, 175, 178, 182, 195, 195, 203, 208, 210, 212, 216, 219, 222, 227, 238, 245, 281, 298, 334, 342, 372, 374, 394, 397, 404, 407, 432, 434, 706, 711, 711, 722, 733, 734, 735, 739, 744, 753, 761, 761, 765, 765, 774, 776, 805, 808, 808, 813, 1069, 1070, 1070, 1071, 1288, 1321, 1329, 1380, 1421, 1439, 1446, 1472, 1609, 1623, 1631, 1648, 3513, 3513, 3518, 3521, 3656, 3658, 3662, 3662], "highest_longitudinal_frequency_at_gamma_cm-1": 3687, "frequencies_at_zone_boundary_cm-1": {"q = (0, 1/2, 0)": [49, 49, 66, 66, 82, 82, 109, 109, 117, 117, 127, 127, 154, 154, 166, 166, 172, 172, 183, 183, 187, 187, 191, 191, 195, 195, 206, 206, 217, 217, 222, 222, 243, 243, 311, 311, 324, 324, 376, 376, 401, 401, 416, 416, 435, 435, 714, 714, 717, 717, 734, 734, 738, 738, 756, 756, 763, 763, 764, 764, 776, 776, 805, 805, 812, 812, 1070, 1070, 1071, 1071, 1309, 1309, 1382, 1382, 1433, 1433, 1460, 1460, 1620, 1620, 1639, 1639, 3513, 3513, 3520, 3520, 3659, 3659, 3665, 3665], "q = (0, 1/2, 1/2)": [61, 61, 71, 71, 94, 94, 111, 111, 121, 121, 136, 136, 158, 158, 159, 159, 170, 170, 177, 177, 180, 180, 192, 192, 200, 200, 203, 203, 220, 220, 228, 228, 237, 237, 294, 294, 333, 333, 365, 365, 393, 393, 414, 414, 444, 444, 716, 716, 726, 726, 734, 734, 740, 740, 757, 757, 760, 760, 765, 765, 767, 767, 804, 804, 813, 813, 1070, 1070, 1070, 1070, 1321, 1321, 1358, 1358, 1442, 1442, 1449, 1449, 1625, 1625, 1630, 1630, 3516, 3516, 3516, 3516, 3658, 3658, 3662, 3662], "q = (0, 0, 1/2)": [62, 62, 77, 77, 91, 91, 116, 116, 120, 120, 132, 132, 153, 153, 159, 159, 172, 172, 178, 178, 183, 183, 193, 193, 200, 200, 207, 207, 215, 215, 225, 225, 232, 232, 313, 313, 317, 317, 373, 373, 387, 387, 412, 412, 445, 445, 709, 709, 732, 732, 733, 733, 744, 744, 758, 758, 762, 762, 763, 763, 772, 772, 806, 806, 813, 813, 1069, 1069, 1070, 1070, 1307, 1307, 1365, 1365, 1430, 1430, 1461, 1461, 1614, 1614, 1639, 1639, 3515, 3515, 3517, 3517, 3657, 3657, 3663, 3663], "q = (1/2, 1/2, 1/2)": [68, 68, 87, 87, 87, 87, 109, 109, 115, 115, 140, 140, 146, 146, 149, 149, 168, 168, 173, 173, 180, 180, 195, 195, 196, 196, 211, 211, 224, 224, 227, 227, 251, 251, 311, 311, 335, 335, 378, 378, 384, 384, 396, 396, 434, 434, 706, 706, 715, 715, 730, 730, 740, 740, 742, 742, 764, 764, 765, 765, 783, 783, 805, 805, 811, 811, 1069, 1069, 1071, 1071, 1316, 1316, 1340, 1340, 1481, 1481, 1502, 1502, 1617, 1617, 1632, 1632, 3515, 3515, 3539, 3539, 3657, 3657, 3662, 3662], "q = (1/2, 0, 1/2)": [68, 68, 83, 83, 93, 93, 107, 107, 125, 125, 131, 131, 149, 149, 159, 159, 168, 168, 171, 171, 180, 180, 188, 188, 192, 192, 208, 208, 216, 216, 232, 232, 250, 250, 324, 324, 329, 329, 373, 373, 386, 386, 401, 401, 434, 434, 705, 705, 714, 714, 734, 734, 738, 738, 742, 742, 763, 763, 766, 766, 783, 783, 806, 806, 810, 810, 1070, 1070, 1070, 1070, 1302, 1302, 1349, 1349, 1482, 1482, 1503, 1503, 1616, 1616, 1631, 1631, 3515, 3515, 3541, 3541, 3657, 3657, 3663, 3663], "q = (1/2, 0, 0)": [76, 79, 86, 89, 98, 110, 119, 123, 123, 126, 135, 138, 149, 153, 157, 159, 161, 164, 166, 167, 170, 171, 183, 188, 198, 198, 205, 210, 222, 222, 227, 228, 244, 247, 296, 314, 337, 347, 352, 371, 372, 391, 396, 404, 442, 442, 705, 706, 722, 722, 725, 735, 738, 739, 741, 760, 761, 762, 762, 783, 783, 785, 806, 807, 807, 808, 1068, 1069, 1070, 1071, 1281, 1317, 1323, 1361, 1477, 1483, 1486, 1502, 1611, 1615, 1626, 1629, 3521, 3521, 3524, 3534, 3656, 3659, 3659, 3663], "q = (1/2, 1/2, 0)": [84, 84, 88, 88, 105, 105, 111, 111, 126, 126, 137, 137, 150, 150, 159, 159, 164, 164, 166, 166, 175, 175, 190, 190, 196, 196, 210, 210, 217, 217, 230, 230, 237, 237, 317, 317, 330, 330, 361, 361, 389, 389, 396, 396, 442, 442, 706, 706, 720, 720, 735, 735, 740, 740, 749, 749, 760, 760, 766, 766, 785, 785, 805, 805, 809, 809, 1068, 1068, 1071, 1071, 1303, 1303, 1343, 1343, 1480, 1480, 1495, 1495, 1620, 1620, 1621, 1621, 3521, 3521, 3528, 3528, 3657, 3657, 3661, 3661]}, "dispersion_cm-1": {"(ζ, 0, 0)": {"ζ = 0": [0, 0, 0, 86, 94, 98, 111, 112, 113, 125, 128, 144, 145, 152, 155, 162, 168, 174, 174, 178, 182, 182, 195, 203, 205, 208, 210, 216, 219, 220, 227, 227, 238, 247, 281, 298, 337, 342, 372, 374, 396, 397, 404, 407, 432, 439, 706, 711, 722, 723, 733, 735, 739, 744, 745, 761, 761, 764, 765, 774, 776, 789, 805, 808, 809, 813, 1069, 1070, 1070, 1072, 1288, 1321, 1329, 1380, 1421, 1439, 1472, 1504, 1623, 1627, 1631, 1648, 3513, 3513, 3521, 3556, 3657, 3658, 3662, 3666], "ζ = 1/4*": [49, 52, 64, 88, 91, 103, 113, 114, 122, 128, 132, 138, 146, 150, 154, 161, 164, 171, 171, 172, 175, 180, 183, 194, 199, 203, 209, 215, 220, 222, 226, 226, 238, 246, 292, 308, 334, 342, 365, 375, 382, 388, 406, 408, 436, 439, 707, 713, 718, 721, 725, 735, 739, 742, 743, 759, 761, 763, 764, 777, 782, 789, 805, 807, 808, 811, 1069, 1069, 1070, 1072, 1285, 1319, 1326, 1370, 1454, 1454, 1479, 1507, 1617, 1621, 1629, 1640, 3515, 3516, 3524, 3546, 3656, 3659, 3662, 3663], "ζ = 1/2": [76, 79, 86, 89, 98, 110, 119, 123, 123, 126, 135, 138, 149, 153, 157, 159, 161, 164, 166, 167, 170, 171, 183, 188, 198, 198, 205, 210, 222, 222, 227, 228, 244, 247, 296, 314, 337, 347, 352, 371, 372, 391, 396, 404, 442, 442, 705, 706, 722, 722, 725, 735, 738, 739, 741, 760, 761, 762, 762, 783, 783, 785, 806, 807, 807, 808, 1068, 1069, 1070, 1071, 1281, 1317, 1323, 1361, 1477, 1483, 1486, 1502, 1611, 1615, 1626, 1629, 3521, 3521, 3524, 3534, 3656, 3659, 3659, 3663]}, "(0, ζ, 0)": {"ζ = 0": [0, 0, 0, 86, 94, 98, 111, 113, 115, 126, 127, 144, 147, 148, 152, 162, 168, 173, 174, 175, 180, 182, 195, 196, 203, 208, 210, 212, 216, 220, 222, 227, 245, 257, 281, 298, 334, 343, 372, 374, 394, 404, 407, 432, 434, 442, 711, 711, 716, 722, 733, 734, 735, 739, 753, 761, 761, 761, 765, 769, 774, 776, 808, 808, 809, 813, 1069, 1070, 1071, 1071, 1288, 1329, 1380, 1388, 1421, 1444, 1446, 1472, 1609, 1623, 1631, 1650, 3513, 3513, 3518, 3525, 3657, 3662, 3662, 3670], "ζ = 1/4*": [25, 36, 38, 77, 97, 101, 104, 107, 114, 114, 126, 144, 149, 154, 159, 167, 170, 171, 174, 177, 182, 184, 195, 196, 199, 203, 209, 212, 214, 217, 219, 230, 239, 251, 292, 307, 328, 337, 374, 376, 398, 402, 407, 430, 435, 437, 712, 713, 716, 720, 733, 734, 737, 738, 753, 760, 762, 762, 764, 767, 775, 776, 806, 807, 811, 813, 1070, 1070, 1071, 1071, 1294, 1323, 1380, 1386, 1425, 1442, 1449, 1469, 1612, 1628, 1628, 1647, 3513, 3513, 3519, 3523, 3657, 3661, 3663, 3668], "ζ = 1/2": [49, 49, 66, 66, 82, 82, 109, 109, 117, 117, 127, 127, 154, 154, 166, 166, 172, 172, 183, 183, 187, 187, 191, 191, 195, 195, 206, 206, 217, 217, 222, 222, 243, 243, 311, 311, 324, 324, 376, 376, 401, 401, 416, 416, 435, 435, 714, 714, 717, 717, 734, 734, 738, 738, 756, 756, 763, 763, 764, 764, 776, 776, 805, 805, 812, 812, 1070, 1070, 1071, 1071, 1309, 1309, 1382, 1382, 1433, 1433, 1460, 1460, 1620, 1620, 1639, 1639, 3513, 3513, 3520, 3520, 3659, 3659, 3665, 3665]}, "(0, 0, ζ)": {"ζ = 0": [0, 0, 0, 86, 94, 98, 111, 112, 113, 125, 133, 144, 145, 148, 152, 162, 168, 173, 174, 177, 178, 182, 195, 201, 203, 208, 210, 214, 216, 219, 224, 227, 238, 249, 281, 298, 335, 342, 372, 374, 397, 404, 407, 408, 432, 445, 706, 711, 722, 729, 733, 735, 739, 744, 751, 761, 761, 764, 765, 772, 774, 776, 805, 808, 809, 813, 1069, 1070, 1070, 1071, 1288, 1321, 1359, 1380, 1421, 1439, 1452, 1472, 1609, 1623, 1631, 1648, 3513, 3513, 3519, 3521, 3657, 3658, 3662, 3667], "ζ = 1/4*": [32, 43, 55, 82, 91, 101, 114, 116, 121, 122, 126, 137, 141, 155, 160, 163, 169, 171, 176, 178, 180, 185, 190, 199, 202, 205, 208, 209, 215, 217, 225, 226, 236, 240, 294, 302, 327, 335, 371, 379, 387, 392, 411, 414, 437, 446, 704, 718, 722, 732, 732, 734, 740, 748, 748, 761, 761, 763, 764, 771, 772, 774, 805, 807, 810, 813, 1069, 1069, 1070, 1071, 1294, 1317, 1360, 1374, 1424, 1436, 1454, 1469, 1610, 1620, 1633, 1645, 3513, 3514, 3518, 3520, 3657, 3658, 3662, 3665], "ζ = 1/2": [62, 62, 77, 77, 91, 91, 116, 116, 120, 120, 132, 132, 153, 153, 159, 159, 172, 172, 178, 178, 183, 183, 193, 193, 200, 200, 207, 207, 215, 215, 225, 225, 232, 232, 313, 313, 317, 317, 373, 373, 387, 387, 412, 412, 445, 445, 709, 709, 732, 732, 733, 733, 744, 744, 758, 758, 762, 762, 763, 763, 772, 772, 806, 806, 813, 813, 1069, 1069, 1070, 1070, 1307, 1307, 1365, 1365, 1430, 1430, 1461, 1461, 1614, 1614, 1639, 1639, 3515, 3515, 3517, 3517, 3657, 3657, 3663, 3663]}}, "density_of_states": {"bin_width_cm-1": 200, "percent_of_modes": [28, 19, 4, 18, 4, 4, 4, 4, 4, 0, 0, 0, 0, 0, 0, 0, 0, 4, 4]}, "mean_frequency_cm-1": 842, "mean_frequency_by_element_cm-1": {"Co": 201, "N": 938, "H": 1683, "O": 478}, "debye_temperature_of_the_mean_frequency_K": 1615, "widest_gap_cm-1": 1863, "branch_groups": [{"branches": 34, "range_cm-1": [0, 257], "kinetic_energy_percent": {"O": 74, "Co": 14}}, {"branches": 12, "range_cm-1": [281, 451], "kinetic_energy_percent": {"O": 59, "H": 31}}, {"branches": 16, "range_cm-1": [703, 793], "kinetic_energy_percent": {"O": 48, "H": 45}}, {"branches": 4, "range_cm-1": [804, 813], "kinetic_energy_percent": {"N": 61, "O": 34}}, {"branches": 4, "range_cm-1": [1068, 1072], "kinetic_energy_percent": {"O": 97}}, {"branches": 4, "range_cm-1": [1281, 1388], "kinetic_energy_percent": {"N": 72, "O": 27}}, {"branches": 4, "range_cm-1": [1421, 1514], "kinetic_energy_percent": {"N": 62, "O": 30}}, {"branches": 4, "range_cm-1": [1609, 1650], "kinetic_energy_percent": {"H": 84}}, {"branches": 4, "range_cm-1": [3513, 3563], "kinetic_energy_percent": {"H": 95}}, {"branches": 4, "range_cm-1": [3655, 3687], "kinetic_energy_percent": {"H": 94}}], "zero_point_energy_meV_per_atom": 156.6, "vibrational_free_energy_meV_per_atom": {"50 K": 156, "100 K": 155, "200 K": 147, "298 K": 134, "600 K": 67, "1000 K": -66}, "vibrational_entropy_J_per_K_mol_atoms": {"50 K": 1.1, "100 K": 4.3, "200 K": 10.4, "298 K": 15.3, "600 K": 26.7, "1000 K": 36.9}, "isochoric_heat_capacity_J_per_K_mol_atoms": {"50 K": 2.6, "100 K": 6.6, "200 K": 11.0, "298 K": 13.8, "600 K": 18.6, "1000 K": 21.2}, "isochoric_specific_heat_at_298_K_J_per_g_K": 0.947, "mean_on_site_force_constant_N_per_m": {"Co": 196, "N": 935, "H": 277, "O": 442}, "rms_displacement_along_one_axis_at_298_K_Å": {"Co": 0.105, "N": 0.113, "H": 0.206, "O": 0.133}, "rms_displacement_along_one_axis_at_0_K_Å": {"Co": 0.046, "N": 0.056, "H": 0.153, "O": 0.069}, "rms_displacement_by_axis_at_298_K_Å": {"Co": {"a": 0.1, "b": 0.103, "c": 0.104}, "N": {"a": 0.113, "b": 0.107, "c": 0.109}, "H": {"a": 0.2, "b": 0.22, "c": 0.209}, "O": {"a": 0.119, "b": 0.129, "c": 0.132}}}, "ground_state": {"method": "r²SCAN+U+rVV10", "program": "dft", "energy_above_hull_meV_per_atom": 0, "magnetic_order": "antiferromagnetic"}, "notes_on_the_results": {"notes": ["The zone's boundary is listed only where a wave doubles the cell. The softest mode there has 61% of its kinetic energy on O, 24% on Co and 14% on N.", "The displacements are rough, since they rest on long waves that slide layers, chains or molecules past one another.", "The forces are those of its calculated antiferromagnetic order at 0 K."]}, "run_times": {"this_property": ["r²SCAN+U+rVV10 single point, 215 runs (spin-polarised): from 16 s (30 atoms, 64 k-points) to 99 s (60 atoms, 32 k-points) on 16 vCPUs (AMD EPYC), summing to 3.3 h.", "PBEsol+U single point, 2 runs (30 atoms, 36 k-points, spin-polarised): 7 to 9 s each on 16 vCPUs (AMD EPYC).", "PBEsol+U search for the lowest filling of the orbitals (30 atoms, 8 k-points, spin-polarised, light settings): 20 s on 4 vCPUs (AMD EPYC).", "PBEsol+U relaxation, 3 runs (30 atoms, spin-polarised): from 13 s (36 k-points, 2 steps) to 41 s (36 k-points, 14 steps) on 16 vCPUs (AMD EPYC), summing to 86 s.", "PBEsol+U single point with band energies, 2 runs (30 atoms, 126 k-points, spin-polarised): 26 s (bands at 54 k-points) and 38 s (bands at 136 k-points) on 16 vCPUs (AMD EPYC).", "PBEsol+U DFPT permittivity and Born charges with their ground state (30 atoms, 48 k-points, further k-points of its own for the field's response, spin-polarised): 2.4 min on 16 vCPUs (AMD EPYC).", "phonopy, phonon spectrum and thermal properties from given force constants (30 atoms): 11 s on 4 vCPUs (AMD EPYC).", "phonopy, phonon density of states from given force constants (30 atoms): 5 s on 4 vCPUs (AMD EPYC).", "phonopy, phonon dispersion from given force constants (30 atoms): 2 s on 4 vCPUs (AMD EPYC).", "Together these used 54 vCPU-hours."]}}